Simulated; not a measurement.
{"formula": "Ni3Ti(PO4)4", "space_group": "Pm", "property": "magnetic ground state among collinear orders", "method": {"name": "r²SCAN+U (U = 2.4 eV on Ni and 1.4 eV on Ti)", "program": "dft", "known_error": "On oxides and halides with a U in our tests, it told rightly whether a magnet has a net moment or is an antiferromagnet in 158 of 184, missed measured ordered moments by 0.3 μB on average, and gave an order to 10 of 11 that really have none. Its competing phases and elements may have used any of our builds. Put on one zero, their energies agreed within 0.13 meV per atom in nine of ten, but about one magnetic run in fifty ended in another state."}, "notes": ["The moments are spins alone, and a site's is that within a sphere whose radius is about 0.4 of its atom's shortest bond.", "A label such as Ni1 counts that element's sites, in the structure's order.", "The polarisation is averaged over about 0.1 eV."], "caution": "Some of these results are doubtful; see the notes after them.", "values": {"magnetic_order": "ferromagnetic", "kind_of_order_is_decided_in_this_method": false, "net_moment_μB_per_formula_unit": 4.0, "magnetisation_T": 0.18, "site_moments_μB": {"Ni1": 1.36, "Ni2": 1.65, "Ni3": 1.36, "O2": -0.13, "O3": -0.1, "O4": -0.05, "O6": -0.03, "O8": -0.08, "O11": -0.06}, "spin_polarisation_at_fermi_level_percent": 100, "whole_band_gap_of_the_insulating_spin_eV": 2.99, "list_of_orders": [{"order": "parallel spins", "energy_meV_per_magnetic_atom": 0}, {"order": "spins opposed in none of the Ni1–Ni3 pairs at 3.74 Å, all of the Ni1–Ni2 pairs at 5.16 Å and none at 5.19 Å", "energy_meV_per_magnetic_atom": 2.3}, {"order": "spins opposed in none of the Ni1–Ni3 pairs at 3.74 Å, none of the Ni1–Ni2 pairs at 5.16 Å and all at 5.19 Å", "energy_meV_per_magnetic_atom": 15.0}, {"order": "spins opposed in all of the Ni1–Ni3 pairs at 3.74 Å, none of the Ni1–Ni2 pairs at 5.16 Å and all at 5.19 Å", "energy_meV_per_magnetic_atom": 43}]}, "structure": {"cell": {"a": 4.746, "b": 5.712, "c": 9.704, "beta": 90.34}, "sites": [["Ni", "1a", 0, 0, 0], ["Ni", "1a", 0.3793, 0, 0.5023], ["Ni", "1b", 0.5026, 0.5, 0.0493], ["Ti", "1b", 0.8853, 0.5, 0.5486], ["P", "1a", 0.5487, 0, 0.1802], ["P", "1a", 0.8465, 0, 0.6881], ["P", "1b", 0.0456, 0.5, 0.8733], ["P", "1b", 0.3127, 0.5, 0.3624], ["O", "1a", 0.1599, 0, 0.6694], ["O", "1a", 0.2293, 0, 0.1611], ["O", "1a", 0.6024, 0, 0.3339], ["O", "1a", 0.7638, 0, 0.8387], ["O", "1b", 0.0945, 0.5, 0.7161], ["O", "1b", 0.2668, 0.5, 0.2093], ["O", "1b", 0.6242, 0.5, 0.4004], ["O", "1b", 0.7276, 0.5, 0.8893], ["O", "2c", 0.1584, 0.295, 0.4383], ["O", "2c", 0.1999, 0.2905, 0.9419], ["O", "2c", 0.7005, 0.209, 0.1078], ["O", "2c", 0.701, 0.2111, 0.6093]], "relaxed_in": "r²SCAN+U (U = 2.4 eV on Ni and 1.4 eV on Ti)", "starting_structure": "a calculated one from the Alexandria database"}, "ground_state": {"method": "r²SCAN+U", "program": "dft", "energy_above_hull_meV_per_atom": 96}, "notes_on_the_results": {"notes": ["By their coarse meshes of k-points, the list's energies can be several meV off.", "The magnetic order is undecided, since the lowest states are too close to rank with confidence. The values are for one of them.", "This is the lowest state found from 25 collinear starts. The list's distances and energies, per Ni, are from rougher runs with fewer k-points, on the structure relaxed from parallel spins. The list leaves out further states, from +16.8 up.", "The electrons with a U may settle in several states, and this is the lowest that a search found in this cell.", "The ground state's Fermi level lies about 0.6 eV below a gap of about 2.2 eV, with 2 holes between them for every 24 atoms. It is a half-metal, with its gap in the minority spin.", "The crystal comes out as a metal with its U, which suits insulators: a U favours moments, and an order of charges or orbitals that would open a gap can be missed."]}}